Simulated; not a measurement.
{"formula": "NiPt3Al4", "space_group": "R3", "property": "optical response and colour of a metal", "method": {"name": "r²SCAN", "program": "dft", "known_error": "In our tests on 21 metals, its reflectance near 633 nm missed the measured one by 4 percentage points in the median, but by 19 to 28 in copper, TiN and AuAl₂, and in an earlier test by 38 in VN."}, "notes": ["The spectrum is that of independent particles, without local fields or spin–orbit coupling. The free electrons' damping isn't calculated, but taken as 0.1 eV. The transitions between bands are smeared by 0.1 eV, and their lifetimes, which would smooth peaks and dips, are left out.", "A reflectance is a flat surface's at normal incidence, and the colour is that of its mirror reflection in daylight. They and ε are means over polarisations. The film is free-standing and has that mean ε, and the sunlight is AM1.5G. The sphere is far smaller than the wavelength, and a value for a range is a mean over photon energy. The dip is the lowest clear local minimum from 390 to 750 nm, and its place is only rough.", "The lowest plasmon is taken as the first energy at which ε₁ rises through zero with an ε₂ under 2, or under 5 if that zero is sharp. The strongest peak of energy loss can lie far higher. Over 8 eV ε₁ often grazes zero, so the plasmon can be many eV wide, and another zero could have counted. Its energy hasn't been tested against measurement."], "values": {"unscreened_plasma_energy_of_free_electrons_eV": 2.65, "least_unscreened_plasma_energy_over_polarisations_eV": 2.6, "polarisation_of_plasmon_and_onset": "none, as they are those of the mean ε", "lowest_plasmon_eV": 21.21, "interband_onset_eV": null, "reflectance_percent": {"450 nm": 50, "550 nm": 44, "633 nm": 49, "650 nm": 51}, "permittivity_at_633_nm": {"ε1": 1.7, "ε2": 17}, "dip_in_reflectance": {"wavelength_nm": 540, "reflectance_percent": 44}, "interband_ε2": {"0.5 eV": 8.0, "0.75 eV": 19, "1 eV": 38, "1.25 eV": 41, "1.5 eV": 32, "2 eV": 16, "3 eV": 15, "5 eV": 8.8}, "colour_CIELAB": {"L*": 73, "a*": 3, "b*": -4, "C*": 5}, "sunlight_absorbed_by_an_opaque_piece_percent": 46, "daylight_through_a_10_nm_film_percent": 27, "width_of_hyperbolic_range_eV": 0.0, "absorption_of_a_small_sphere_in_water_um2_per_um3": {"400 to 700 nm": 13, "700 to 1350 nm": 3.9}, "mean_interband_ε2_from_800_to_2500_nm": 30}, "structure": {"cell": {"a": 6.816, "c": 8.335}, "sites": [["Ni", "3a", 0, 0, 0], ["Pt", "9b", 0.0337, 0.7625, 0.4667], ["Al", "3a", 0, 0, 0.6992], ["Al", "9b", 0.1039, 0.3938, 0.8993]], "relaxed_in": "r²SCAN", "starting_structure": "a calculated one from the Open Quantum Materials Database"}, "ground_state": {"method": "r²SCAN", "program": "dft", "energy_above_hull_meV_per_atom": 12, "magnetic_order": "none"}, "notes_on_the_results": {"notes": ["The free electrons' plasma energy is 2.65 eV (2.7 across c and 2.6 along c). The mean ε₁ first rises through zero at 0.43 eV, but with an ε₂ of 18 that is too damped to count as a plasmon. The lowest zero that is sharp, or has little loss, is the plasmon at 21.21 eV.", "Up to 8 eV, the mean ε₂ of the transitions between bands has local peaks of 43 at 1.2 eV and 19 at 2.6 eV. It is already over 1 at 0.3 eV, the lowest energy that is looked at, so no onset is given. A clear window, in which it stays under 1 just above the plasmon, is looked for only where the plasmon lies under 5 eV.", "The absorption of a small sphere of it in water has no strong, clear peak between 0.5 and 5 eV, but rises to 48 μm² per μm³ by 5 eV. The sphere's plasmon needs ε₁ near −3.5 and a small ε₂.", "From 5.72 eV to 6.15 eV, ε₁ is negative for one polarisation and positive for another, and that is the widest of several such stretches. But to count as hyperbolic it has to be larger in size than ε₂ in both, and no such range is 0.05 eV wide. Within that stretch it comes nearest at 5.92 eV, where ε is −0.45 + 7.7i across c and 0.87 + 7.5i along c."]}, "run_times": {"this_property": ["r²SCAN single point with independent-particle optics (8 atoms, 648 k-points, 56 empty bands, k·p interpolation between the k-points): 29 min on 4 vCPUs (AMD EPYC)."]}}